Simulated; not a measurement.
{"formula": "K2WO3S", "space_group": "C2/m", "property": "relaxed structure and formation energy", "method": {"name": "r²SCAN", "program": "dft", "known_error": "On oxides and halides in our tests, it missed measured formation enthalpies by 0.07 eV per atom and volumes by 1% on average. Its competing phases and elements may have used any of our builds. Put on one zero, their energies agreed within 0.13 meV per atom in nine of ten, but about one magnetic run in fifty ended in another state."}, "notes": ["A learned potential took the relaxation's first steps, and DFT finished it. No distortion of lower symmetry was looked for, except any that an order of spins or orbitals brings, so the crystal may be unstable against one.", "The values with spin–orbit coupling rest on a further run, with no atom moved. All the others leave it out.", "The hull is built from a list of measured and predicted phases of these elements, in the same method. Most of those were relaxed by a learned potential and then loosely by DFT, which in a few left the potential's cell as it was.", "In our tests the cohesive energies of 22 transition metals missed by 0.4 eV per atom on average, and a compound carries its elements' errors in proportion.", "A label such as K1 counts that element's sites, in the structure's order.", "The formation energy is relative to bcc K, bcc W, O₂ molecules and orthorhombic S₈.", "Our list of phases has no other structure of this formula, so none was compared.", "In a wide-gap oxide of Ti, V, Nb, Ta, Mo or W, the gap in r²SCAN is typically 0 to 15% below the measured edge of absorption, by our tests."], "caution": "Some of these results are doubtful; see the notes after them.", "values": {"formation_energy_eV_per_atom": -2.078, "energy_above_hull_meV_per_atom": 0, "cohesive_energy_eV_per_atom": 5.1, "band_gap_eV": 3.87, "gap_is_direct": true, "least_direct_gap_eV": 3.87, "density_g_per_cm3": 3.95, "volume_Å3_per_atom": 20.56, "magnetic_order": "none", "formation_energy_with_spin_orbit_eV_per_atom": -2.071, "band_gap_with_spin_orbit_eV": 3.81, "least_direct_gap_with_spin_orbit_eV": 3.81, "dimensions_of_bonding": 3, "is_polar": false, "nearest_neighbours_Å": {"W–O": 1.76, "W–S": 2.24, "K–O": 2.72}, "neighbours": {"K1": "6 O (2 at 2.72, 2 at 2.90 and 2 at 3.23 Å), 2 S at 3.10 and 3.18 Å and 1 K at 3.18 Å", "K2": "6 O at 2.77 to 3.12 Å and 3 S (2 at 3.32 and 1 at 3.54 Å)", "W": "3 O (1 at 1.76 and 2 at 1.77 Å) and 1 S at 2.24 Å [WO₃S tetrahedron]", "O1": "1 W at 1.76 Å and 4 K (1 at 2.77, 1 at 3.03 and 2 at 3.23 Å)", "O2": "1 W at 1.77 Å and 4 K at 2.72 to 3.12 Å", "S": "1 W at 2.24 Å and 5 K at 3.10 to 3.54 Å"}, "shortest_distances_of_other_pairs_Å": {"K–W": 3.7}, "lowest_mixture_of_other_formulas": [{"formula": "K2WO4", "space_group": "C2/m", "share_of_atoms": 0.75, "formation_energy_eV_per_atom": -2.372, "structure_is_from": "the Materials Project"}, {"formula": "K2WS4", "space_group": "Pnma", "share_of_atoms": 0.25, "formation_energy_eV_per_atom": -1.154, "structure_is_from": "the Materials Project"}], "energy_above_that_mixture_meV_per_atom": -11}, "structure": {"cell": {"a": 12.967, "b": 6.164, "c": 7.638, "beta": 109.44}, "sites": [["K", "4i", 0.0091, 0, 0.2977], ["K", "4i", 0.328, 0, 0.7652], ["W", "4i", 0.3492, 0, 0.2888], ["O", "4i", 0.4494, 0, 0.1795], ["O", "8j", 0.1347, 0.2656, 0.5706], ["S", "4i", 0.1799, 0, 0.0797]], "relaxed_in": "r²SCAN", "before_relaxation": {"source": "a calculated one from the Materials Cloud three-dimensional crystals database, as copied in the data set Massive Atomic Diversity", "space_group": "C2/m", "cell": {"a": 12.875, "b": 6.123, "c": 7.611, "beta": 109.56}, "sites": [["K", "4i", 0.0108, 0, 0.2976], ["K", "4i", 0.3268, 0, 0.7672], ["W", "4i", 0.3493, 0, 0.2868], ["O", "4i", 0.451, 0, 0.177], ["O", "8j", 0.1348, 0.2627, 0.5715], ["S", "4i", 0.1793, 0, 0.076]]}}, "notes_on_the_results": {"notes": ["In a separate calculation of its elastic constants at 0 K, a strain lowered the structure's energy, so it came out mechanically unstable. These values are for it undistorted.", "The relaxed crystal is itself among the listed phases, one from our own calculations.", "No moments survive from a start with parallel spins.", "The band gap is direct, at the zone-boundary point k = (1, 0, 0). Here k is in the reciprocal axes of the conventional cell."]}, "run_times": {"relaxation_and_ground_state": ["r²SCAN single point, 3 runs (14 atoms): from 9 s (30 k-points) to 18 s (135 k-points) on 4 vCPUs (AMD EPYC), summing to 42 s.", "r²SCAN relaxation (14 atoms, 36 k-points, 6 steps): 11 s on 16 vCPUs (AMD EPYC).", "r²SCAN single point with band energies (14 atoms, 36 k-points, bands at 108 k-points): 8 s on 16 vCPUs (AMD EPYC).", "r²SCAN single point with band energies (14 atoms, 36 k-points, bands at 28 k-points): 13 s on 4 vCPUs (AMD EPYC).", "r²SCAN+SOC single point with band energies (14 atoms, 30 k-points, bands at 11 k-points): 11 s on 16 vCPUs (AMD EPYC).", "Together these used 12 vCPU-minutes."]}}